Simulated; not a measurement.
{"formula": "SeI2Br6", "space_group": "C2/c", "property": "orbital make-up of the electronic states", "method": {"name": "r²SCAN+rVV10, with Löwdin's projections of the states", "program": "our DFT code", "known_error": "In our tests on 61 crystals, our DFT code and VASP agreed within 0.05 eV on a centre and 1 point on a share nine times in ten, but another choice of orbitals often changes a share by 10 to 60% of itself, and typically moves a centre by 0.1 eV, or by 0.3 for an early metal's d and 0.7 for a metal's p."}, "notes": ["Our DFT code projects the states on free atoms' orbitals, made orthogonal by Löwdin's method, and our own script averages over energy, so counts and shares are approximate.", "A shell's centre is the mean energy of the middle 80% of its filled states, over all its element's atoms, and its marks are the means around their 10% and 90% points. Its count includes its share of the bonds, so a formally empty shell has one too.", "Energies are from the valence-band top, and states are counted down to −17 eV. A shell may have gaps between its marks, so its centre is a mean and needn't be a level. Weight in a distant band can pull a mark far out, and the centre too.", "The shares of the highest filled and the lowest empty state are means over any states that are degenerate with them. Those within 0.3 eV can differ, since a flatter band nearby can outweigh that state.", "The rest of the states lies in shells that aren't named, such as most elements' outer s, or in no orbital, as between the atoms.", "These states are calculated without spin–orbit coupling, which would split Br 4p, I 5p and Se 4p.", "The remaining notes are on the crystal's structure and ground state.", "The gap of a halide in r²SCAN+rVV10 is typically 25 to 35% too narrow, by our tests."], "caution": "The crystal's structure or ground state is in some doubt; see the notes after the results.", "structure": {"cell": {"a": 14.019, "b": 12.574, "c": 8.207, "beta": 117.02}, "sites": [["Se", "4e", 0, 0.1989, 0.25], ["I", "8f", 0.1464, 0.4877, 0.2362], ["Br", "8f", 0.1105, 0.2141, 0.5959], ["Br", "8f", 0.1294, 0.0887, 0.2271], ["Br", "8f", 0.1474, 0.3584, 0.9806]], "relaxed_in": "r²SCAN+rVV10", "starting_structure": "a calculated one from the Alexandria database"}, "values": {"filled_shells": {"Se 4p": {"electrons_per_atom": 3.4, "centre_eV": null, "lower_mark_eV": null, "upper_mark_eV": -2.4}, "I 5p": {"electrons_per_atom": 4.8, "centre_eV": -1.97, "lower_mark_eV": -5.0, "upper_mark_eV": -0.3}, "Br 4p": {"electrons_per_atom": 5.2, "centre_eV": -2.03, "lower_mark_eV": -5.0, "upper_mark_eV": -0.4}}, "shares_within_0.3_eV_of_the_valence_band_top_percent": {"Br 4p": 64, "I 5p": 32, "Se 4p": 2, "the rest": 2}, "shares_within_0.3_eV_of_the_conduction_band_bottom_percent": {"Br 4p": 46, "Se 4p": 24, "I 5p": 22, "the rest": 7}, "shares_of_the_highest_filled_state_percent": {"Br 4p": 60, "I 5p": 35, "Se 4p": 3, "the rest": 2}, "shares_of_the_lowest_empty_state_percent": {"Br 4p": 48, "Se 4p": 32, "I 5p": 12, "the rest": 8}}, "ground_state": {"method": "r²SCAN+rVV10", "program": "our DFT code", "energy_above_hull_meV_per_atom": 68, "magnetic_order": "none"}, "notes_on_the_results": {"notes": ["Part of Se 4p lies far down, among the s bands, which pull its lower mark down to −10.9 eV, and can pull its centre too, which comes out at −5.06 eV, so neither is given as a value.", "The remaining notes are on the crystal's structure and ground state.", "The crystal's relaxation moved far from the starting structure."]}, "run_times": {"this_property": ["Our DFT code, r²SCAN+rVV10 single point with density of states (18 atoms, 36 k-points, 392-point k-mesh for the density of states): 1.9 min on 16 vCPUs (Intel Xeon)."]}}